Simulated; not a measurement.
{"material": "amorphous SiO₂/largely crystalline HfO₂ with an oxide layer of 75% Gd and 25% Th", "family": "dipole layers between amorphous silica and largely crystalline hafnia", "design": {"dopant": "Gd", "codopant": "Th", "share": 25}, "added_cations_1e14_per_cm2": {"Gd": 5.44, "Th": 1.81}, "method": "Learned potentials made this structure. NEP89 quenched the two films, and PET-MAD relaxed them, and then, with every mass set to 25 u, melted the middle of the stack at 5000 K, held it at 3200 K for 4.5 ps, cooled it to 1400 K in 9 ps and then to 100 K, and relaxed it. r²SCAN in VASP at 420 eV (PAW, Γ point, dipole correction) then relaxed it for up to 12 steps, towards 0.12 eV/Å. Atoms tagged 0 stayed where the potentials put them, and those tagged 2 moved as one body. A threshold shift is the vacuum step of a blank, which is the same stack with a layer of HfO₂, less this stack's. The learned potential is poor for open 4f shells, so it melted Y in place of Gd, and only the DFT relaxation tells the two apart. There Gd is trivalent, with its 4f electrons held in the core, so their levels are left out of the gap. Our DFT code has no PAW file of Eu, Gd or Yb with 4f in the core, so VASP calculated these cells. The undoped ones are our DFT code's.", "check_against_measurements": "This method missed its check: for six elements, differences between mean shifts were 0.32 V off, where 0.25 was allowed and predicting no change gives 0.44. That supports a large change's direction, and not its size. The other quantities are unchecked. Measured with Gd alone, in other stacks: about −0.35 V from a cap of unknown dose, though +0.11 V without the gate's silicon overlayer (Caraveo-Frescas et al., Applied Physics Letters, 2012). No measured shift was compared for Th.", "limits": "There is no silicon channel, gate metal or fixed charge, and the layer was put at the interface by hand. The potentials have no explicit long-range electrostatics. PET-MAD's energies favour large dipoles more than r²SCAN's do, so it probably exaggerates differences between layers. The slab's free faces can set its gap. The melt's height is fixed by an assumed volume for each oxide, which the added thickness mostly repeats.", "note": "This is one small glass. Its step scatters from glass to glass by 0.6 to 1.2 V, depending on the layer, so only the mean of many is a prediction. A state's shares are of its weight inside VASP's PAW spheres, and another division would give other shares.", "zero_of_the_shifts": "The blank only adds HfO₂ to HfO₂, which should shift nothing, yet its vacuum step lies 0.26 ± 0.05 V from that of the stack with no layer, for an unknown cause. So the zero of these shifts is unsure by about that much, and those from the blank were mostly more negative than the measured ones.", "threshold_shift_of_all_cells_V": {"mean": -0.355, "standard_error": 0.073, "cells": 128, "mean_from_the_stack_with_no_layer": -0.09}, "r2SCAN": {"vacuum_step_hafnia_less_silica_eV": -1.56, "slab_gap_eV": 3.873, "highest_filled_state_shares": {"Si": 0.0, "O": 0.9, "Hf": 0.03, "Th": 0.0, "Gd": 0.07}, "lowest_empty_state_shares": {"Si": 0.0, "O": 0.15, "Hf": 0.85, "Th": 0.0, "Gd": 0.0}, "threshold_shift_V": 0.167, "largest_force_left_eV_per_angstrom": 0.171, "dopants": {"Gd": {"effective_coordination_number": 4.66, "oxygen_bond_angstrom": 2.255, "share_of_its_oxygens_on_Si": 0.4, "share_of_its_oxygens_on_Hf": 0.4}, "Th": {"effective_coordination_number": 5.29, "oxygen_bond_angstrom": 2.329, "share_of_its_oxygens_on_Si": 0.31, "share_of_its_oxygens_on_Hf": 0.54}}, "Si_O_Si_bridges": 43, "oxygens_on_one_Si": 10, "O_O_bonds": 0}, "structure_from_the_learned_potentials": {"cell_angstrom": [10.5, 10.5, 29.0], "elements": "Si O O O O O O O O O Si Si O Si O O O O O Si O O Si Si Si O O Si O O O O O Si Si Si Si O O O Si O Si O O Si O Si O O O O O O O Si Si O O Si O Si Si O O Si O O O O O Si Hf Hf O Hf Hf O O O Hf O Hf O O O O O O O O O O O Hf Hf O O O O O O O O O O O Hf O O O Hf O Hf Hf O Hf O O Hf O Hf Hf O O Hf O O Hf O O Hf Hf O Hf O O O Hf O Hf O O Hf Th O O O O O Gd O Th Gd Gd Gd O O Gd O O O O Gd O", "tags": "010010000000111110100001100110100011110101010110101010110010011000011110111212122212222222211122112221121221121212111212122211122111212111121221111111111111111111111", "positions_angstrom": [[1.001, 0.464, 6.035], [0.566, 9.162, 9.917], [0.733, 9.462, 5.408], [10.414, 1.648, 5.694], [4.262, 0.057, 10.36], [9.079, 9.995, 8.372], [3.467, 5.588, 7.247], [7.79, 6.24, 5.047], [2.524, 7.428, 5.422], [0.857, 7.606, 7.36], [3.625, 1.691, 6.499], [9.263, 5.832, 5.63], [10.441, 1.194, 9.724], [0.945, 9.135, 11.508], [8.761, 0.851, 11.84], [0.254, 1.463, 14.21], [7.981, 6.909, 10.855], [1.061, 4.887, 7.597], [2.96, 2.206, 11.197], [0.24, 6.236, 7.99], [2.949, 3.075, 6.985], [9.174, 3.035, 7.727], [0.988, 7.881, 5.758], [9.016, 5.798, 10.396], [3.941, 3.204, 10.363], [4.939, 6.402, 5.099], [7.831, 2.153, 5.669], [10.1, 3.939, 12.629], [10.346, 6.27, 9.572], [4.55, 7.909, 7.179], [8.012, 2.407, 10.016], [6.599, 3.22, 7.727], [0.977, 0.293, 7.641], [2.572, 4.368, 7.86], [9.392, 1.796, 10.76], [0.066, 10.34, 8.897], [9.778, 8.239, 13.913], [7.285, 9.201, 10.24], [10.41, 6.859, 5.037], [5.862, 7.826, 12.124], [3.802, 6.824, 6.214], [9.424, 5.232, 11.869], [9.294, 2.764, 6.103], [8.095, 4.801, 9.48], [5.089, 1.95, 5.831], [6.624, 7.801, 10.745], [2.999, 4.123, 9.398], [7.906, 3.385, 8.704], [4.761, 3.98, 11.506], [3.947, 0.714, 7.732], [2.416, 8.398, 14.755], [9.305, 6.053, 7.254], [10.31, 2.99, 11.343], [6.349, 5.993, 7.209], [3.01, 6.155, 13.502], [3.311, 0.656, 11.628], [7.565, 9.588, 8.703], [6.233, 4.165, 5.272], [10.134, 9.054, 12.501], [6.339, 5.727, 5.602], [6.504, 0.295, 8.477], [4.975, 0.759, 9.021], [1.949, 7.354, 13.574], [2.498, 0.951, 5.587], [7.126, 8.416, 7.684], [6.422, 2.822, 6.14], [9.533, 4.225, 5.377], [8.241, 7.793, 14.128], [5.7, 7.218, 9.51], [5.012, 2.321, 9.51], [1.882, 7.92, 12.029], [5.906, 7.376, 7.914], [1.948, 2.981, 19.823], [8.557, 2.824, 19.854], [5.512, 4.474, 18.15], [8.841, 7.011, 23.534], [5.354, 8.516, 19.733], [1.837, 8.265, 21.95], [3.837, 7.366, 18.957], [1.84, 0.291, 22.144], [3.59, 9.678, 22.433], [5.34, 8.266, 21.952], [7.303, 5.521, 18.161], [0.093, 5.861, 23.958], [3.59, 3.054, 23.905], [8.84, 5.539, 22.148], [0.09, 8.301, 23.906], [5.338, 3.015, 21.948], [7.086, 3.053, 23.904], [7.089, 8.304, 23.909], [3.591, 0.614, 23.958], [1.964, 9.313, 18.01], [3.578, 4.035, 20.383], [1.924, 3.984, 18.115], [3.59, 4.426, 22.433], [0.09, 9.676, 22.436], [6.851, 1.878, 19.648], [5.443, 8.223, 15.546], [0.091, 3.053, 23.903], [7.089, 0.614, 23.963], [1.84, 3.016, 21.948], [7.152, 9.391, 20.378], [0.162, 4.024, 20.172], [3.591, 5.864, 23.961], [4.829, 2.929, 15.552], [8.839, 8.266, 21.952], [5.342, 0.29, 22.144], [0.206, 0.143, 18.413], [3.605, 9.61, 20.27], [5.339, 5.54, 22.145], [9.795, 1.376, 19.561], [7.09, 9.676, 22.438], [10.407, 4.71, 16.388], [1.842, 7.011, 23.532], [5.435, 3.235, 19.8], [0.458, 1.239, 16.78], [3.813, 3.845, 17.001], [8.839, 0.289, 22.149], [2.392, 3.188, 15.53], [5.341, 1.761, 23.532], [9.08, 6.404, 19.038], [8.84, 1.762, 23.533], [5.339, 7.011, 23.534], [7.088, 5.865, 23.958], [5.235, 9.663, 18.105], [3.554, 0.284, 18.246], [7.214, 0.072, 15.456], [0.091, 0.614, 23.959], [1.841, 1.763, 23.532], [6.828, 7.421, 18.837], [1.198, 6.686, 18.748], [2.041, 8.124, 19.704], [7.088, 4.427, 22.433], [8.919, 3.358, 13.607], [0.091, 4.427, 22.433], [1.896, 1.072, 19.293], [7.065, 4.431, 20.317], [0.141, 9.152, 20.188], [8.743, 8.254, 19.782], [1.843, 5.541, 22.142], [0.087, 5.105, 18.298], [3.586, 8.305, 23.904], [8.839, 3.015, 21.95], [0.486, 3.143, 15.345], [3.676, 4.127, 13.737], [3.786, 5.586, 16.078], [0.378, 7.037, 13.974], [9.077, 9.33, 18.096], [4.101, 2.232, 18.514], [8.681, 3.976, 18.226], [3.647, 7.677, 16.592], [7.401, 6.37, 16.42], [7.551, 8.678, 16.447], [8.632, 0.958, 13.92], [6.232, 6.894, 13.982], [1.48, 10.481, 15.158], [0.932, 4.115, 13.52], [3.434, 0.288, 16.277], [6.903, 3.497, 12.353], [5.822, 4.832, 13.676], [6.57, 1.83, 13.434], [1.842, 10.458, 11.745], [9.95, 9.36, 15.1], [5.22, 0.873, 14.862], [3.87, 0.683, 13.141]]}, "structure_after_r2SCAN": {"cell_angstrom": [10.5, 10.5, 29.0], "elements": "Si O O O O O O O O O Si Si O Si O O O O O Si O O Si Si Si O O Si O O O O O Si Si Si Si O O O Si O Si O O Si O Si O O O O O O O Si Si O O Si O Si Si O O Si O O O O O Si Hf Hf O Hf Hf O O O Hf O Hf O O O O O O O O O O O Hf Hf O O O O O O O O O O O Hf O O O Hf O Hf Hf O Hf O O Hf O Hf Hf O O Hf O O Hf O O Hf Hf O Hf O O O Hf O Hf O O Hf Th O O O O O Gd O Th Gd Gd Gd O O Gd O O O O Gd O", "tags": "010010000000111110100001100110100011110101010110101010110010011000011110111212122212222222211122112221121221121212111212122211122111212111121221111111111111111111111", "positions_angstrom": [[1.001, 0.464, 6.035], [0.699, 9.169, 9.788], [0.733, 9.462, 5.408], [10.414, 1.648, 5.694], [4.297, 0.071, 10.365], [9.079, 9.995, 8.372], [3.467, 5.588, 7.247], [7.79, 6.24, 5.047], [2.524, 7.428, 5.422], [0.857, 7.606, 7.36], [3.625, 1.691, 6.499], [9.263, 5.832, 5.63], [10.501, 1.216, 9.686], [1.052, 9.12, 11.366], [8.924, 0.836, 11.804], [0.578, 1.716, 13.951], [7.995, 6.938, 10.794], [1.061, 4.887, 7.597], [3.115, 2.26, 11.281], [0.24, 6.236, 7.99], [2.949, 3.075, 6.985], [9.174, 3.035, 7.727], [0.988, 7.881, 5.758], [9.035, 5.822, 10.393], [4.011, 3.232, 10.305], [4.939, 6.402, 5.099], [7.831, 2.153, 5.669], [10.216, 4.019, 12.592], [10.367, 6.274, 9.571], [4.55, 7.909, 7.179], [8.036, 2.367, 9.985], [6.599, 3.22, 7.727], [0.977, 0.293, 7.641], [2.572, 4.368, 7.86], [9.456, 1.821, 10.717], [0.072, 10.351, 8.873], [9.95, 8.388, 13.769], [7.265, 9.222, 10.241], [10.41, 6.859, 5.037], [5.923, 7.808, 12.154], [3.802, 6.824, 6.214], [9.434, 5.29, 11.879], [9.294, 2.764, 6.103], [8.112, 4.777, 9.517], [5.089, 1.95, 5.831], [6.626, 7.812, 10.748], [2.977, 4.1, 9.398], [7.906, 3.385, 8.704], [4.909, 4.07, 11.333], [3.947, 0.714, 7.732], [2.641, 8.496, 14.546], [9.305, 6.053, 7.254], [10.3, 3.088, 11.265], [6.349, 5.993, 7.209], [3.143, 6.202, 13.382], [3.364, 0.665, 11.62], [7.565, 9.588, 8.703], [6.233, 4.165, 5.272], [10.192, 8.968, 12.239], [6.339, 5.727, 5.602], [6.504, 0.295, 8.477], [4.988, 0.751, 9.001], [2.108, 7.415, 13.43], [2.498, 0.951, 5.587], [7.126, 8.416, 7.684], [6.422, 2.822, 6.14], [9.533, 4.225, 5.377], [8.419, 8.011, 14.118], [5.697, 7.229, 9.513], [5.02, 2.319, 9.44], [2.037, 7.941, 11.869], [5.906, 7.376, 7.914], [2.324, 3.164, 19.585], [8.927, 2.986, 19.611], [5.873, 4.602, 17.932], [9.222, 7.148, 23.289], [5.719, 8.69, 19.524], [2.218, 8.402, 21.705], [4.188, 7.551, 18.8], [2.222, 0.427, 21.9], [3.971, 9.814, 22.189], [5.721, 8.402, 21.707], [7.638, 5.67, 17.988], [0.474, 5.998, 23.713], [3.971, 3.191, 23.66], [9.221, 5.675, 21.903], [0.471, 8.438, 23.662], [5.719, 3.151, 21.704], [7.467, 3.19, 23.659], [7.47, 8.44, 23.664], [3.972, 0.751, 23.713], [2.304, 9.476, 17.85], [3.955, 4.203, 20.158], [2.284, 4.186, 17.91], [3.971, 4.563, 22.188], [0.471, 9.813, 22.191], [7.222, 2.057, 19.402], [5.651, 8.514, 15.406], [0.472, 3.19, 23.658], [7.47, 0.751, 23.718], [2.222, 3.153, 21.704], [7.53, 9.543, 20.151], [0.535, 4.188, 19.948], [3.972, 6.0, 23.716], [5.068, 3.014, 15.368], [9.22, 8.402, 21.707], [5.723, 0.426, 21.899], [0.552, 0.314, 18.121], [3.968, 9.796, 20.052], [5.72, 5.677, 21.9], [10.113, 1.527, 19.258], [7.471, 9.813, 22.193], [10.763, 4.95, 16.203], [2.223, 7.147, 23.287], [5.798, 3.384, 19.563], [0.706, 1.472, 16.524], [4.158, 4.003, 16.792], [9.22, 0.426, 21.904], [2.655, 3.383, 15.377], [5.722, 1.898, 23.287], [9.432, 6.595, 18.79], [9.221, 1.898, 23.288], [5.72, 7.148, 23.289], [7.469, 6.001, 23.713], [5.614, 9.859, 17.922], [3.884, 0.446, 18.08], [7.506, 0.31, 15.471], [0.472, 0.75, 23.714], [2.222, 1.9, 23.287], [7.173, 7.574, 18.656], [1.556, 6.889, 18.516], [2.392, 8.298, 19.509], [7.47, 4.564, 22.188], [9.082, 3.434, 13.623], [0.472, 4.563, 22.188], [2.211, 1.27, 19.018], [7.424, 4.593, 20.084], [0.504, 9.332, 19.985], [9.136, 8.431, 19.557], [2.224, 5.678, 21.897], [0.444, 5.304, 18.094], [3.967, 8.441, 23.659], [9.22, 3.152, 21.705], [0.747, 3.279, 15.256], [3.841, 4.185, 13.536], [4.194, 5.751, 15.891], [0.541, 7.171, 13.894], [9.448, 9.481, 17.875], [4.43, 2.392, 18.329], [9.043, 4.161, 18.009], [3.827, 7.848, 16.406], [7.542, 6.515, 16.248], [7.698, 8.883, 16.393], [8.926, 1.084, 13.893], [6.447, 6.889, 14.045], [1.892, 10.695, 14.726], [1.09, 4.263, 13.379], [3.672, 0.425, 16.146], [7.099, 3.581, 12.194], [5.984, 4.859, 13.515], [6.706, 1.856, 13.228], [1.883, 10.482, 11.712], [10.269, 9.649, 14.765], [5.49, 0.907, 14.757], [3.86, 0.631, 13.163]]}, "run_times": ["melt and quench of 2 cells with the learned potential PET-MAD, 64 runs (165 atoms): 2,091 to 6,829 s each on 4 vCPUs (AMD EPYC, Intel Xeon).", "r²SCAN relaxation in VASP, 128 runs (165 atoms): 1,042 to 4,880 s each on 16 vCPUs (AMD EPYC, Intel Xeon).", "HSE06 single point in VASP, 4 runs (165 atoms): 1,781 to 2,546 s each on 16 vCPUs (AMD EPYC)."]}